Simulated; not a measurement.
{"formula": "CsGeBr3", "space_group": "R3m", "property": "large polarons", "method": {"name": "r²SCAN+rVV10, by Fröhlich's model and Feynman's solution of it, from the band masses, the Born charges and the vibrations at Γ, with the response to a field in r²SCAN", "program": "dft", "known_error": "In our tests on six simple semiconductors and halides, the electrons' coupling lay within 20% of the value that follows from measurements in five (listed by Devreese, arXiv:cond-mat/0004497) and was half of it in CuCl (whose measured phonon we took from memory), and holes, edges of d or f bands and compounds of Pb, Bi or Po weren't tested."}, "notes": ["Spin–orbit coupling is left out. Where an edge is made of the levels of Br, other than s levels, it can change that carrier's mass severalfold, and the other values change with the mass.", "Masses are in electron masses, at the polar phonons' energy from each band edge, and α is the Fröhlich coupling. The model leaves out short-range forces, which can trap a carrier whatever its α.", "Here k is in the reciprocal vectors of the cell that is given.", "The remaining notes are on the crystal's structure and ground state.", "The gap of a halide in r²SCAN+rVV10 is typically 25 to 35% too narrow, by our tests."], "caution": "Some of these results are doubtful; see the notes after them.", "values": {"electron_frohlich_coupling": 1.59, "electron_polaron_binding_meV": 32, "electron_polaron_mass_m_e": 0.29, "hole_frohlich_coupling": 1.22, "hole_polaron_binding_meV": 25, "hole_polaron_mass_m_e": 0.16, "mean_longitudinal_polar_phonon_meV": 20}, "structure": {"cell": {"a": 7.827, "c": 9.849}, "sites": [["Cs", "3a", 0, 0, 0], ["Ge", "3a", 0, 0, 0.4767], ["Br", "9b", 0.1606, 0.8394, 0.3423]], "relaxed_in": "r²SCAN+rVV10", "starting_structure": "a calculated one from the Materials Project"}, "ground_state": {"method": "r²SCAN+rVV10", "program": "dft", "energy_above_hull_meV_per_atom": 0, "magnetic_order": "none"}, "notes_on_the_results": {"notes": ["ε∞ is 5.07 and ε₀ is 13.8, and 1/ε∞ − 1/ε₀, as a mean over directions, is 0.125. The longitudinal polar modes that screen most lie between 6 and 26 meV. One mean stands for them only roughly.", "Electrons, at the zone-boundary point k = (0, 0, 1.5): the conductivity mass is 0.21, and α uses ⟨√m⟩² = 0.22. Summed over the polar modes, α is 1.59, and with a mean phonon of 20 meV the length √(ħ/2mω) is 29.4 Å. The polaron is bound by 32.3 meV, and its mass is 0.29.", "Holes, at the zone-boundary point k = (0, 0, 1.5): the conductivity mass is 0.13, and α uses ⟨√m⟩² = 0.13. Summed over the polar modes, α is 1.22, and with a mean phonon of 20 meV the length √(ħ/2mω) is 38.4 Å. The polaron is bound by 24.5 meV, and its mass is 0.16.", "With so narrow a calculated gap, ε∞ and a light band's mass can be far off, and the polarons' values with them."]}, "run_times": {"this_property": ["r²SCAN+rVV10 finite-difference Γ-point phonons with their ground state (5 atoms, 128 k-points): 23 s on 16 vCPUs (AMD EPYC).", "r²SCAN DFPT permittivity and Born charges with their ground state (5 atoms, 128 k-points, 686-point k-mesh for the density and further k-points of its own for the field's response): 62 s on 4 vCPUs (AMD EPYC).", "r²SCAN+rVV10 single point with band energies (5 atoms, 54 k-points, bands at 56 k-points): 11 s on 4 vCPUs (AMD EPYC).", "Together these used 11 vCPU-minutes."]}}